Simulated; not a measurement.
{"formula": "PrYbS3", "space_group": "Cmcm", "property": "Bader charges", "method": {"name": "r²SCAN, with Bader's analysis of the density", "program": "our DFT code", "known_error": "In our tests on ten compounds of lanthanides with 4f in the core, our DFT code's charge on the lanthanide was 0.03 to 0.08 e higher than VASP's, and no other element's differed by more."}, "notes": ["A Bader charge is not an oxidation state: in a salt it's usually smaller, and in an alloy it also counts how the atoms share the space.", "Our own script averages the atoms' charges, and gives any maximum of the density on a bond between two like atoms of a non-metal or metalloid to those atoms.", "Electrons between the atoms, as in an electride, count as an atom's unless the density has a maximum there.", "The values leave out spin–orbit coupling.", "The remaining notes are on the crystal's structure and ground state.", "Pr is calculated as trivalent, with its 4f electrons held in the core, so their moment and levels are left out. Its PAW file is pslibrary's, regenerated with an added f projector that was set by agreement with VASP.", "r²SCAN binds trivalent Yb too weakly, by about 0.6 eV for each Yb atom beyond its usual error, and divalent YbCl₂ by 0.4, in our tests against measurement. It also puts Yb's filled 4f levels too high, which narrows the gap of a compound of divalent Yb or closes it.", "r²SCAN can give a metal moments that are too large, or that the real one lacks, and can choose the wrong order."], "caution": "The crystal's structure or ground state is in some doubt; see the notes after the results.", "values": {"mean_charges_e": {"Pr": 1.98, "Yb": 1.85, "S": -1.28}, "mean_basin_volumes_Å3": {"Pr": 19.5, "Yb": 14.3, "S": 28.1}}, "structure": {"cell": {"a": 3.918, "b": 12.61, "c": 9.549}, "sites": [["Pr", "4c", 0, 0.2531, 0.25], ["Yb", "4a", 0, 0, 0], ["S", "4c", 0, 0.915, 0.25], ["S", "8f", 0, 0.3574, 0.5644]], "relaxed_in": "r²SCAN", "starting_structure": "a calculated one from the Materials Project"}, "ground_state": {"method": "r²SCAN", "program": "our DFT code", "energy_above_hull_meV_per_atom": 12, "magnetic_order_without_the_4f_moments_of_Pr": "antiferromagnetic"}, "notes_on_the_results": {"notes": ["The remaining notes are on the crystal's structure and ground state.", "Two compounds that might be among its lowest competing phases, Pr₄Yb₁₁S₂₂ (structure by analogy, space group C2/m, with 37 atoms in its primitive cell) and Yb₈S₁₁ (structure by analogy, space group Cmcm, with 38 atoms in its primitive cell), went uncalculated, so the energy above the hull may be too low.", "One structure of this formula that might lie lower, PrYbS₃ (structure by analogy, space group P2_1/m, with 40 atoms in its primitive cell), went uncalculated, so the energy above the hull may be too low.", "With an open 4f shell on Yb, the crystal may really have a gap: in our tests r²SCAN left none in NaYbS₂, to which HSE06 gave 2.2 eV."]}, "run_times": {"this_property": ["Our DFT code, r²SCAN single point with Bader charges, with its SCF unconverged (20 atoms, 320 k-points, spin-polarised): 18 min on 16 vCPUs (AMD EPYC).", "Our DFT code, r²SCAN single point with Bader charges (20 atoms, 320 k-points, spin-polarised): 18 min on 32 vCPUs (Intel Xeon).", "Together these used 14 vCPU-hours."]}}